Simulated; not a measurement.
{"formula": "LiMgHf2Rh4", "space_group": "R-3m", "property": "relaxed structure and formation energy", "method": {"name": "r²SCAN", "program": "dft", "known_error": "On alloys and other crystals with few anions or none in our tests, it missed measured formation enthalpies by 0.05 eV per atom and volumes by 1.5% on average. Its competing phases and elements may have used any of our builds. Put on one zero, their energies agreed within 0.13 meV per atom in nine of ten, but about one magnetic run in fifty ended in another state."}, "notes": ["A learned potential took the relaxation's first steps, and DFT finished it. No distortion of lower symmetry was looked for, except any that an order of spins or orbitals brings, so the crystal may be unstable against one.", "The values with spin–orbit coupling rest on a further run, with no atom moved. All the others leave it out.", "The hull is built from a list of measured and predicted phases of these elements, in the same method. Most of those were relaxed by a learned potential and then loosely by DFT, which in a few left the potential's cell as it was.", "In our tests the cohesive energies of 22 transition metals missed by 0.4 eV per atom on average, and a compound carries its elements' errors in proportion.", "The states at the Fermi level are averaged over about 0.1 eV.", "A label such as Rh1 counts that element's sites, in the structure's order.", "Our list of phases has no other structure of this formula, so none was compared."], "structure": {"cell": {"a": 4.43, "c": 21.713}, "sites": [["Li", "3a", 0, 0, 0], ["Mg", "3b", 0, 0, 0.5], ["Hf", "6c", 0, 0, 0.252], ["Rh", "6c", 0, 0, 0.1247], ["Rh", "6c", 0, 0, 0.3747]], "relaxed_in": "r²SCAN", "before_relaxation": {"source": "a calculated one from the Alexandria database", "space_group": "R-3m", "cell": {"a": 4.456, "c": 21.866}, "sites": [["Li", "3a", 0, 0, 0], ["Mg", "3b", 0, 0, 0.5], ["Hf", "6c", 0, 0, 0.2521], ["Rh", "6c", 0, 0, 0.1245], ["Rh", "6c", 0, 0, 0.3747]]}}, "values": {"formation_energy_eV_per_atom": -0.822, "energy_above_hull_meV_per_atom": 0, "cohesive_energy_eV_per_atom": 5.54, "band_gap_eV": 0.0, "states_at_fermi_level_per_eV_per_atom": 0.34, "unenhanced_sommerfeld_coefficient_mJ_per_K2_per_mol_of_atoms": 0.8, "density_g_per_cm3": 10.8, "volume_Å3_per_atom": 15.37, "magnetic_order": "none", "formation_energy_with_spin_orbit_eV_per_atom": -0.824, "band_gap_with_spin_orbit_eV": 0.0, "states_at_fermi_level_with_spin_orbit_per_eV_per_atom": 0.34, "dimensions_of_bonding": 3, "is_polar": false, "nearest_neighbours_Å": {"Hf–Rh": 2.66, "Li–Rh": 2.71, "Mg–Rh": 2.72}, "neighbours": {"Li": "8 Rh at 2.71 Å and 6 Hf at 3.11 Å", "Mg": "8 Rh at 2.72 Å and 6 Hf at 3.16 Å", "Hf": "8 Rh at 2.66 to 2.77 Å, 3 Li at 3.11 Å and 3 Mg at 3.16 Å", "Rh1": "1 Li at 2.71 Å, 3 Mg at 2.72 Å, 4 Hf (3 at 2.73 and 1 at 2.77 Å) and 6 Rh (3 at 3.13 and 3 at 3.14 Å)", "Rh2": "4 Hf (1 at 2.66 and 3 at 2.70 Å), 3 Li at 2.71 Å, 1 Mg at 2.72 Å and 6 Rh at 3.13 Å"}, "lowest_mixture_of_other_formulas": [{"formula": "LiHfRh2", "space_group": "Fm-3m", "share_of_atoms": 0.5, "formation_energy_eV_per_atom": -0.737, "structure_is_from": "the Materials Project"}, {"formula": "MgHfRh2", "space_group": "Fm-3m", "share_of_atoms": 0.5, "formation_energy_eV_per_atom": -0.906, "structure_is_from": "the Materials Project"}], "energy_above_that_mixture_meV_per_atom": 0}, "notes_on_the_results": {"notes": ["The formation energy is relative to bcc Li, hcp Mg, hcp Hf and fcc Rh.", "The relaxed crystal is itself among the listed phases, one from Alexandria.", "No lower state came from starting with parallel spins."]}, "run_times": {"relaxation_and_ground_state": ["The learned potential PET-MAD, first guess at the structure, which DFT may not use (8 atoms): 14 s on 4 vCPUs (AMD EPYC).", "r²SCAN single point, 5 runs (8 atoms): from 10 s (256 k-points, light settings) to 21 s (864 k-points) on 4 vCPUs (Intel Xeon), summing to 79 s.", "r²SCAN relaxation (8 atoms, 338 k-points, 5 steps): 25 s on 4 vCPUs (Intel Xeon).", "r²SCAN relaxation (8 atoms, 864 k-points, 4 steps): 7 s on 16 vCPUs (Intel Xeon).", "r²SCAN single point with band energies (8 atoms, 392 k-points, bands at 180 k-points): 30 s on 4 vCPUs (Intel Xeon).", "r²SCAN single point with density of states (8 atoms, 196 k-points, 1,568-point k-mesh for the density of states): 20 s on 4 vCPUs (Intel Xeon).", "r²SCAN+SOC single point with density of states (8 atoms, 196 k-points, 1,568-point k-mesh for the density of states): 19 s on 16 vCPUs (Intel Xeon).", "Together these used 18 vCPU-minutes."]}}